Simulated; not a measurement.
{"formula": "Ba3MgSb2O9", "space_group": "P6_3/mmc", "property": "surface energy and band edges", "of": {"face": "(1 0 -1 2)", "termination": "2 O, with half a plane of Ba4O2 at 0.70 Å, O at 0.83 Å, Sb at 1.24 Å and BaO at 2.08 Å beneath it as cut"}, "method": {"name": "r²SCAN on a slab, with HSE06 for the band edges that are marked so", "program": "dft", "known_error": "In our tests on ten faces, ionisation energies were on average 0.4 eV off in HSE06 and 0.8 in r²SCAN, and up to 1.1 and 1.7 too low (MgO), and seven faces' affinities 0.3 and 0.4 eV off on average, and up to 0.9 and 1.2; the surface energy is untested."}, "notes": ["The band edges are the crystal's own, and leave out the face's states in the gap.", "The cut isn't flat, but goes round some atoms.", "The cut breaks 30.9 Ba–O (2.93 to 3.00 Å) and 5.8 Mg–O (2.10 Å) bonds per nm², for the two new faces together.", "The slab is bare and stoichiometric. A learned potential (PET-OMat) chose its cut and starting positions, from which r²SCAN relaxed it, with its middle held. A reconstruction may have been missed.", "The values leave out spin–orbit coupling.", "The remaining notes are on the crystal's structure and ground state.", "The gap in r²SCAN is typically 20 to 30% too narrow, by our tests."], "caution": "Some of these results are doubtful; see the notes after them.", "structure": {"cell": {"a": 5.859, "c": 14.459}, "sites": [["Ba", "2b", 0, 0, 0.25], ["Ba", "4f", "1/3", "2/3", 0.0891], ["Mg", "2a", 0, 0, 0], ["Sb", "4f", "1/3", "2/3", 0.6512], ["O", "6h", 0.5185, 0.037, 0.25], ["O", "12k", 0.1692, 0.3384, 0.5837]], "relaxed_in": "r²SCAN", "starting_structure": "a measured one from the Crystallography Open Database", "slab": {"atoms": 150, "thickness_A": 20.8, "surface_cell": {"a": 5.86, "b": 17.66, "gamma": 90.0}}}, "values": {"surface_energy_J_per_m2": 1.08, "ionisation_energy_eV": 5.84, "electron_affinity_eV": 2.03, "ionisation_energy_hse06_eV": 6.61, "electron_affinity_hse06_eV": 1.79, "gap_at_face_eV": 2.96, "filled_surface_states_above_valence_top_eV": 0.72, "empty_surface_states_below_conduction_bottom_eV": 0.12, "tensile_surface_stress_averaged_over_directions_N_per_m": 0.7, "outer_atoms_move_out_from_slab_middle_A": {"O": -0.21}}, "ground_state": {"method": "r²SCAN", "program": "dft", "energy_above_hull_meV_per_atom": 0, "magnetic_order": "none"}, "notes_on_the_results": {"notes": ["The gap at the face isn't converged with thickness: a thinner slab's is at most 2.57 eV."]}, "run_times": {"this_property": ["The learned potential PET-OMat, first guess at the structure, which DFT may not use (30 atoms): 9 s on 4 vCPUs (AMD EPYC).", "The learned potential PET-OMat, screening and relaxations of candidate slabs, 6 runs: from 85 s (at most 128 atoms, 1 face) to 5.5 min (at most 128 atoms, 9 faces) on 16 vCPUs, summing to 20 min.", "r²SCAN relaxation in a fixed cell, 8 runs (cell with vacuum): from 33 s (60 atoms, 6 k-points, 7 steps) to 2.0 min (120 atoms, 6 k-points, 6 steps) on 16 vCPUs (AMD EPYC), summing to 9.4 min.", "r²SCAN single point, 18 runs: from 16 s (90 atoms, 3 k-points, cell with vacuum) to 14 min (150 atoms, 40 k-points, cell with vacuum) on 16 vCPUs, summing to 45 min.", "r²SCAN single point, 3 runs (30 atoms): from 30 s (40 k-points) to 39 s (48 k-points) on 4 vCPUs (AMD EPYC), summing to 1.7 min.", "r²SCAN single point with band energies, 4 runs (8 k-points, bands at 18 k-points, cell with vacuum): from 2.4 min (120 atoms) to 4.4 min (150 atoms) on 16 vCPUs (AMD EPYC), summing to 14 min.", "r²SCAN single point with band energies (30 atoms, 32 k-points, bands at 1 k-point): 17 s on 4 vCPUs (AMD EPYC).", "HSE06 single point with band energies (30 atoms, 32 k-points, bands at 1 k-point): 40 s on 16 vCPUs (AMD EPYC).", "HSE06 single point, 4 runs (cell with vacuum): from 94 s (60 atoms, 6 k-points) to 3.0 min (90 atoms, 3 k-points) on 16 vCPUs (AMD EPYC), summing to 9.0 min.", "Together these used 26 vCPU-hours.", "These runs were for 6 cuts of its faces together."]}}